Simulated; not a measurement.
{"formula": "YRh4B4", "space_group": "P4_2/nmc", "property": "pair of antisites", "of": {"defect": "B and Rh on each other's sites", "charge": 0}, "method": {"name": "r²SCAN supercell, relaxed in a fixed cell", "program": "dft", "known_error": "It wasn't checked against measurement; in our tests larger cells changed it by up to 0.52 eV, and may change it by more where the two atoms aren't neighbours or leave their sites."}, "notes": ["Two nearby atoms of unlike elements, from among B, Rh and Y, were exchanged in a supercell of 72 atoms that repeats every 10.6 Å, and all atoms were relaxed in the fixed cell.", "The remaining notes are on the crystal's structure and ground state.", "A real form can lie above another if it is made at high pressure or temperature. DFT can also misrank two forms, as r²SCAN puts rutile above anatase, and hcp Co above bcc."], "caution": "The crystal's structure or ground state is in some doubt; see the notes after the results.", "structure": {"origin_choice": 2, "cell": {"a": 5.309, "c": 7.416}, "sites": [["Y", "2a", 0.75, 0.25, 0.75], ["Rh", "8g", 0.25, 0.5016, 0.6047], ["B", "8g", 0.25, 0.0799, 0.9003]], "relaxed_in": "r²SCAN", "starting_structure": "a measured one from the Crystallography Open Database"}, "values": {"energy_to_exchange_two_nearby_atoms_eV": 2.15}, "ground_state": {"method": "r²SCAN", "program": "dft", "energy_above_hull_meV_per_atom": 19, "magnetic_order": "none"}, "notes_on_the_results": {"notes": ["The cheapest pair that stays exchanged is B–Rh (2.23 Å), whose exchange takes 2.15 eV.", "The mean distance to the atoms that were nearest to each site goes from 1.81 to 2.02 Å with Rh on B's site (1 B) and from 2.21 to 1.96 Å with B on Rh's site (1 Rh and 4 B, which end at 1.73 to 2.32 Å). Those atoms are each site's nearest before the swap, and needn't be so afterwards. The distances that shorten by 0.4 Å or more, to under 3.6 Å, are 1 Rh–Rh from 3.13 to 2.65 Å, 1 B–Rh from 3.92 to 2.25 Å, 1 B–Rh from 3.08 to 2.25 Å, 2 B–B from 2.20 to 1.75 Å, 1 B–Rh from 3.33 to 2.38 Å, 1 B–B from 3.15 to 1.89 Å and 10 more, which may include new bonds. In all, 2 B and 1 Rh move by 0.8 to 1.0 Å.", "A learned potential (PET-OMat) gave DFT its first guesses. It also pushed the atoms around this pair to look for other minima, and the lowest that it reached in that way led DFT to the form that counts. Also relaxed: B–Rh (2.23 Å) from its first guess, 0.57 eV higher; B–Rh (2.21 Å), 0.60 eV higher; B–Y (4.40 Å) from its first guess, 4.79 eV higher; B–Y (4.40 Å) from a pushed guess, 4.99 eV higher. Part of that comparison is only on the relaxation's coarser k-points. B–Y (3.02 Å) and B–Y (3.13 Å) don't count, since on relaxing one of the two atoms goes back to its own site. Further pairs were relaxed only with that potential, which puts Rh–Y (3.16 Å) and Rh–Y (2.94 Å) higher, though it can misrank them, but can't rule out B–Rh (2.19 Å).", "The remaining notes are on the crystal's structure and ground state.", "Another structure of this formula, one built by analogy with a form of YIr₄B₄, in space group P4_2/n, lies 13 meV per atom below the crystal."]}, "run_times": {"this_property": ["The learned potential PET-OMat, relaxations of a supercell with an antisite pair, 2 runs (72 atoms): 43 s (1 defect position) and 63 s (7 defect positions) on 16 vCPUs (Intel Xeon).", "r²SCAN relaxation in a fixed cell, 9 runs (72 atoms, 3×3×3 k-mesh): from 48 s (5 steps) to 4.3 min (20 steps) on 16 vCPUs (AMD EPYC), summing to 17 min.", "r²SCAN single point, 17 runs: from 14 s (18 atoms, 768 k-points) to 6.0 min (72 atoms, 192 k-points) on 16 vCPUs, summing to 31 min.", "r²SCAN single point (18 atoms, 108 k-points): 27 s on 4 vCPUs (AMD EPYC).", "Together these used 13 vCPU-hours.", "Its runs, timed or not, include those on the perfect crystal."]}}